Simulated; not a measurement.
{"formula": "Am2Pd3AuSi4", "space_group": "P-4m2", "property": "orbital make-up of the electronic states", "method": {"name": "r²SCAN, with Löwdin's projections of the states", "program": "our DFT code", "known_error": "In our tests on 61 crystals, our DFT code and VASP agreed within 0.05 eV on a centre and 1 point on a share nine times in ten, but another choice of orbitals often changes a share by 10 to 60% of itself, and typically moves a centre by 0.1 eV, or by 0.3 for an early metal's d and 0.7 for a metal's p."}, "notes": ["Our DFT code projects the states on free atoms' orbitals, made orthogonal by Löwdin's method, and our own script averages over energy, so counts and shares are approximate.", "A shell's centre is the mean energy of the middle 80% of its filled states, over all its element's atoms, and its marks are the means around their 10% and 90% points. Its count includes its share of the bonds, so a formally empty shell has one too.", "Energies are from the Fermi level, and states are counted down to −12 eV, or −17 for Am 6d and Si 3p. A shell may have gaps between its marks, so its centre is a mean and needn't be a level. Weight in a distant band can pull a mark far out, and the centre too.", "In reality the 5f states of Am are much changed by spin–orbit coupling and by correlation, which are left out, so their figures are only a rough guide.", "Densities of states are of both spins, and are converged to about 5%, except beside narrow peaks and in dips. Those at the Fermi level are averaged over about 0.1 eV, so beside a steep edge they take in its tail.", "The rest of the states lies in shells that aren't named, such as most elements' outer s, or in no orbital, as between the atoms. Most metals' empty p shells aren't projected on, so their neighbours' counts and shares take in part of that weight.", "The d shell of Am is wide enough to take in part of the neighbours' states, so its weight in the filled states and at the Fermi level can be too high.", "These states are calculated without spin–orbit coupling, which would split Au 5d.", "The remaining notes are on the crystal's structure and ground state.", "Nearly all the compounds of Am from which the hull is built are copies of like elements' compounds, so a missing competing phase is likelier than usual.", "A partly filled 5f shell has several states in r²SCAN, and a calculation can end in one that is up to 0.1 eV per atom above the lowest, with another gap and another ranking of the magnetic orders. In our tests, r²SCAN's volumes for metals with moments on americium ran from 4 to 15% too large. In our tests against measurement, r²SCAN bound trivalent americium too weakly, by about 0.8 eV for each Am atom, and tetravalent by 0.4. So it can make americium divalent where it really isn't.", "The ground state's moments on americium are the spins alone, without the orbital moments that spin–orbit coupling brings. In trivalent americium, the usual kind, the orbital moment cancels the spin, so americium may really have no moment.", "DFT can miss strong correlation in the 5f bands of americium, so the real states at the Fermi level may be quite different.", "r²SCAN can give a metal moments that are too large, or that the real one lacks, and can choose the wrong order."], "caution": "The crystal's structure or ground state is in some doubt; see the notes after the results.", "structure": {"cell": {"a": 4.213, "c": 10.044}, "sites": [["Am", "2g", 0, 0.5, 0.2486], ["Pd", "1a", 0, 0, 0], ["Pd", "1b", 0.5, 0.5, 0], ["Pd", "1c", 0.5, 0.5, 0.5], ["Au", "1d", 0, 0, 0.5], ["Si", "2g", 0, 0.5, 0.6373], ["Si", "2g", 0, 0.5, 0.8718]], "relaxed_in": "r²SCAN", "starting_structure": "a calculated one, made by putting other elements into a structure from the Materials Project or the Crystallography Open Database, with its cell estimated from like compounds, by learned potentials and a fit to DFT's volumes"}, "values": {"filled_shells": {"Am 6d": {"electrons_per_atom": 2.2, "centre_eV": -3.43, "lower_mark_eV": -9.1, "upper_mark_eV": -0.3}, "Am 5f": {"electrons_per_atom": 6.6, "centre_eV": -0.57, "lower_mark_eV": -1.0, "upper_mark_eV": -0.3}, "Pd 4d": {"electrons_per_atom": 9.2, "centre_eV": -3.7, "lower_mark_eV": -5.5, "upper_mark_eV": -1.7}, "Au 5d": {"electrons_per_atom": 9.5, "centre_eV": -5.6, "lower_mark_eV": -6.9, "upper_mark_eV": -3.3}, "Si 3p": {"electrons_per_atom": 2.8, "centre_eV": -3.48, "lower_mark_eV": -6.8, "upper_mark_eV": -0.6}}, "states_at_the_fermi_level_per_eV_per_atom": 0.61, "mean_states_per_eV_per_atom_in_ranges_from_the_fermi_level": {"−1.5 to 0 eV": 1.4, "−0.3 to 0 eV": 0.91, "0 to 0.3 eV": 0.48, "0 to 1.5 eV": 0.35}, "shares_at_the_fermi_level_percent": {"Am 5f": 34, "Si 3p": 24, "Am 6d": 18, "Pd 4d": 16, "Au 5d": 2, "the rest": 6}, "states_at_the_fermi_level_per_eV_per_atom_of_its_element": {"Am 6d": 0.54, "Am 5f": 1.05, "Pd 4d": 0.32, "Au 5d": 0.13, "Si 3p": 0.36}}, "ground_state": {"method": "r²SCAN", "program": "our DFT code", "energy_above_hull_meV_per_atom": 0, "magnetic_order": "antiferromagnetic"}, "notes_on_the_results": {"notes": ["Within 1.5 eV of the Fermi level the density of states, per eV and atom and averaged over about 0.1 eV, is highest (3.55) at −0.55 eV. It stays above half of that from −0.78 to −0.38 eV. Within 1.5 eV of the Fermi level it is lowest (0.24) at +1.35 eV.", "The remaining notes are on the crystal's structure and ground state.", "Spin–orbit coupling takes the ground state's density of states at the Fermi level from 0.61 to 0.79 per eV per atom. So large a change may come from a sharp peak, and is then unreliable."]}, "run_times": {"this_property": ["Our DFT code, r²SCAN single point with density of states (10 atoms, 324 k-points, 1,792-point k-mesh for the density of states, spin-polarised): 3.1 min on 16 vCPUs (Intel Xeon)."]}}